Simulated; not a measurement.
{"material": "Mo₅Si₃ on InAlP₂(110)", "family": "metallic compounds on III–V and II–VI semiconductors", "design": {"semiconductor": "InAlP2", "face": "(110)", "contact": "Mo5Si3"}, "name": "Mo₅Si₃ on InAlP₂(110)", "semiconductor": "InAlP2", "semiconductor_face": "(110)", "contact": "Mo5Si3", "contact_structure": "relaxed from COD 1537674", "contact_space_group": "I4/mcm", "spin": "none, so any magnetic order is left out", "terminating_element": null, "segregated_element": null, "method": "Periodic cells of alternating semiconductor and contact, each with two interfaces and its own orientation of the contact, which takes the strain. The learned potential PET-MAD chose each cell's endings and arrangement. Our DFT code then relaxed all but the semiconductor's middle in r²SCAN (PAW, 480 eV). A barrier joins r²SCAN's Fermi level to the bulk's HSE06 band edges through the electrostatic potential in that middle, with spin–orbit coupling in the valence edge. It and the interface energy are means of the cell's two interfaces. The interface energy is against the bulk semiconductor and the strained contact, whose strain energy is the learned potential's, at the chemical potentials given, which are in the middle of any range that is left free, and against the pure element for any added atoms. That with no reservoir has each cell at the potentials that favour it least, of those that the two crystals allow with the difference between the two mixed elements held as given. A relaxation has settled once its forces are under 0.12 eV/Å and the next step promises under 0.03 eV, or once they are under 0.35 eV/Å and two steps have gained under 0.03 eV.", "check_against_measurements": {"summary": "This method failed its comparison with measurements on such contacts. Against 47 published barriers of cleanly laid contacts on III–V crystals, nearly all pure metals and two on an antimony-covered face, it was 0.30 eV off (root mean square), and 0.19 eV too low on average. The difference between two contacts on one crystal was 0.22 eV off, which is worse than the 0.17 eV of predicting none, though the difference between two semiconductors under one metal did beat that. These compounds, the ordered alloys and interface energies are unchecked. So these values are this method's, and aren't known to be a real contact's.", "properties": {}}, "notes": ["with one cell, the barrier is that of the arrangement found, and another search could give a different one", "every interface is clean and at 0 K; the search lets the outer 3 to 4 Å of each crystal mix, which for a reactive metal can take up most or all of the contact, as that may be only 11 Å thick", "the search is short and can miss the lowest arrangement, and the barriers have no image lowering or band bending", "the k-mesh is shifted to leave out the zone's centre, so states at a band's very edge aren't sampled; a negative barrier means that the Fermi level lies in the band, and its size is rough", "VASP supplied the band edges' small steps from the k-mesh to the true extrema, and the spin–orbit shift", "the two mixed elements' chemical potentials differ as the energies of formation of InP and AlP do, or as nearly as the contact allows", "InAlP₂ is an ordered crystal, which stands for the alloy with equal parts"], "caution": "Some of these results are doubtful; see the notes after them.", "electron_barrier_eV": 0.95, "hole_barrier_eV": 1.29, "hse06_band_gap_eV": 2.23, "interface_energy_J_per_m2": 1.47, "interface_energy_with_no_reservoir_J_per_m2": 1.83, "values_are": "means over the cells", "cells_without_a_result": 0, "barrier_standard_error_eV": 0.18, "barrier_standard_error_is": "from the difference between a cell's two interfaces", "chemical_potentials_against_the_elements_eV": {"In": -0.36, "Al": -1.1, "P": -0.36, "Mo": -0.32, "Si": -0.53}, "cells": [{"contact_face": "(110)", "contact_strains_percent": [-3.8, -5.2], "area_angstrom2": 91.3, "formula": "Al24In24Mo72P53Si39", "electron_barrier_eV": 0.95, "hole_barrier_eV": 1.29, "interface_energy_J_per_m2": 1.47, "rough_electron_barriers_at_the_semiconductors_upper_and_lower_faces_from_the_field_in_its_middle_eV": [1.13, 0.77], "k_mesh": [4, 2, 1], "largest_force_eV_per_angstrom": 0.082, "relaxation_settled": true, "thickest_mixed_layer_angstrom": 0.0, "contact_atoms": 111, "contact_atoms_over_3.6_angstrom_from_the_semiconductors": 80, "structure_from_the_learned_potential": {"lattice_angstrom": [[4.012, 5.692, 0.0], [-12.035, 5.692, 0.0], [1.753, -4.472, 41.514]], "species": ["Mo", "Si", "Si", "Si", "Mo", "Si", "Si", "Si", "Mo", "Mo", "Mo", "Mo", "Mo", "Mo", "Mo", "Mo", "Mo", "Mo", "Si", "Si", "Mo", "Mo", "Mo", "Mo", "Mo", "Mo", "Si", "P", "P", "P", "In", "In", "P", "P", "In", "In", "Al", "Al", "P", "P", "P", "Al", "P", "Al", "In", "In", "P", "In", "In", "P", "P", "P", "Al", "P", "Al", "P", "Al", "P", "Al", "P", "In", "In", "In", "In", "P", "P", "P", "P", "Al", "P", "Al", "P", "Al", "P", "Al", "P", "In", "In", "In", "In", "P", "P", "P", "P", "Al", "P", "Al", "P", "Al", "P", "Al", "P", "In", "In", "In", "In", "P", "P", "P", "P", "Al", "P", "Al", "P", "Al", "P", "Al", "P", "P", "P", "P", "In", "P", "In", "In", "In", "P", "Al", "Al", "Al", "P", "Al", "P", "P", "P", "P", "P", "P", "Mo", "Mo", "Mo", "Mo", "Mo", "Mo", "Si", "Si", "Si", "Mo", "Mo", "Mo", "Mo", "Mo", "Mo", "Si", "Si", "Si", "Si", "Si", "Si", "Mo", "Mo", "Mo", "Mo", "Mo", "Mo", "Si", "Si", "Si", "Mo", "Mo", "Mo", "Mo", "Mo", "Mo", "Si", "Si", "Si", "Si", "Si", "Si", "Mo", "Mo", "Mo", "Mo", "Mo", "Mo", "Mo", "Mo", "Mo", "Mo", "Mo", "Mo", "Si", "Si", "Si", "Mo", "Mo", "Mo", "Mo", "Mo", "Mo", "Si", "Si", "Si", "Si", "Si", "Si", "Mo", "Mo", "Mo", "Mo", "Mo", "Mo", "Si", "Si", "Si", "Mo", "Mo", "Mo", "Mo", "Mo", "Mo"], "cartesian_positions_angstrom": [[-2.628, 2.91, -16.504], [-2.826, 7.028, -16.483], [-6.462, 4.434, -16.476], [0.218, 6.329, -16.461], [-3.964, 4.792, -16.509], [-9.538, 5.119, -16.443], [-9.171, 8.241, -16.428], [-0.13, 3.276, -16.424], [-5.317, 6.681, -16.463], [-6.677, 8.573, -16.428], [-1.305, 0.996, -16.41], [-8.015, 10.491, -16.305], [-7.855, 6.234, -15.107], [-1.193, 8.228, -15.117], [-4.096, 8.936, -15.086], [-10.81, 7.071, -15.002], [-1.459, 5.264, -14.988], [1.515, 4.385, -14.887], [-6.031, 7.566, -14.125], [-3.312, 3.83, -14.138], [0.92, 6.889, -14.08], [-0.898, 2.778, -14.052], [-3.636, 6.432, -14.042], [-8.408, 8.743, -13.967], [-5.798, 4.855, -13.948], [-6.115, 10.27, -13.91], [3.371, 5.819, -13.809], [-9.169, 6.634, -13.135], [-0.09, 4.986, -12.844], [-7.805, 4.818, -12.497], [-1.601, 7.828, -12.431], [1.213, 2.73, -12.173], [-7.774, 10.164, -12.082], [-4.125, 4.948, -12.061], [-4.687, 8.156, -11.915], [-2.436, 2.786, -11.721], [-7.988, 5.812, -10.212], [-0.033, 5.588, -10.179], [-10.076, 7.045, -10.073], [-1.934, 7.0, -10.01], [-5.983, 7.112, -9.988], [-7.984, 11.323, -10.024], [1.983, 6.828, -9.896], [-4.016, 5.779, -9.87], [-10.042, 8.532, -8.018], [-2.005, 8.583, -8.012], [-8.002, 4.497, -8.13], [-1.994, 2.809, -7.991], [-5.99, 8.614, -7.976], [-0.02, 4.37, -8.09], [-8.035, 10.082, -8.005], [-3.978, 4.373, -7.988], [-8.024, 5.692, -6.018], [-6.018, 6.986, -6.018], [-4.012, 5.692, -6.018], [-2.006, 6.986, -6.018], [-12.035, 5.692, -6.018], [-10.03, 6.986, -6.018], [0.0, 5.692, -6.018], [-2.006, 1.294, -6.018], [-6.018, 8.538, -4.012], [-6.018, 2.846, -4.012], [2.006, 2.846, -4.012], [-2.006, 2.846, -4.012], [-8.024, 4.398, -4.012], [-4.012, 4.398, -4.012], [-8.024, 10.09, -4.012], [0.0, 4.398, -4.012], [-8.024, 5.692, -2.006], [-6.018, 6.986, -2.006], [-4.012, 5.692, -2.006], [-2.006, 6.986, -2.006], [-12.035, 5.692, -2.006], [-10.03, 6.986, -2.006], [0.0, 5.692, -2.006], [-2.006, 1.294, -2.006], [-6.018, 8.538, 0.0], [-6.018, 2.846, 0.0], [2.006, 2.846, 0.0], [-2.006, 2.846, 0.0], [-8.024, 4.398, 0.0], [-4.012, 4.398, 0.0], [-8.024, 10.09, 0.0], [0.0, 4.398, 0.0], [-8.024, 5.692, 2.006], [-6.018, 6.986, 2.006], [-4.012, 5.692, 2.006], [-2.006, 6.986, 2.006], [-12.035, 5.692, 2.006], [-10.03, 6.986, 2.006], [0.0, 5.692, 2.006], [-2.006, 1.294, 2.006], [-6.018, 8.538, 4.012], [-6.018, 2.846, 4.012], [2.006, 2.846, 4.012], [-2.006, 2.846, 4.012], [-8.024, 4.398, 4.012], [-4.012, 4.398, 4.012], [-8.024, 10.09, 4.012], [0.0, 4.398, 4.012], [-8.024, 5.692, 6.018], [-6.018, 6.986, 6.018], [-4.012, 5.692, 6.018], [-2.006, 6.986, 6.018], [-12.035, 5.692, 6.018], [-10.03, 6.986, 6.018], [0.0, 5.692, 6.018], [-2.006, 1.294, 6.018], [-4.105, 4.282, 7.9], [-8.018, 10.024, 7.945], [-7.988, 4.497, 8.021], [-1.996, 2.944, 7.901], [0.071, 4.373, 8.07], [-5.939, 8.563, 8.088], [-2.085, 8.378, 8.186], [-10.023, 8.421, 8.21], [-2.153, 1.231, 9.732], [-4.051, 5.546, 9.844], [-8.206, 11.306, 9.908], [-7.729, 5.827, 10.016], [-5.737, 7.131, 10.176], [0.046, 5.336, 10.32], [-1.975, 6.559, 10.239], [-9.862, 7.518, 10.957], [-6.651, 10.004, 11.214], [-7.397, 3.794, 11.208], [-1.389, 2.537, 11.281], [-4.742, 4.111, 11.636], [-11.595, 6.439, 12.375], [-8.908, 5.546, 12.388], [-5.071, 8.303, 12.386], [-2.328, 4.576, 12.386], [0.514, 3.631, 12.402], [-2.072, 7.62, 12.423], [2.47, 5.055, 13.05], [-6.965, 6.93, 13.118], [-4.022, 2.927, 13.382], [-9.292, 8.118, 13.432], [-6.623, 4.352, 13.49], [-4.544, 5.848, 13.495], [0.108, 6.126, 13.497], [-7.213, 9.581, 13.536], [-1.779, 1.949, 13.569], [-2.222, 6.039, 14.437], [-3.566, 7.927, 14.468], [-0.897, 4.104, 14.466], [-10.251, 6.017, 14.501], [-4.91, 9.81, 14.523], [0.48, 2.223, 14.51], [1.427, 4.317, 15.48], [-5.874, 7.708, 15.488], [3.502, 5.789, 15.486], [-7.949, 6.218, 15.499], [-3.16, 3.928, 15.505], [-1.29, 8.128, 15.521], [-5.56, 5.077, 15.683], [-8.262, 8.837, 15.7], [1.093, 6.956, 15.688], [-7.456, 3.728, 16.59], [-10.139, 7.507, 16.587], [-0.78, 5.614, 16.546], [-6.356, 10.194, 16.591], [-1.002, 2.605, 16.567], [-3.674, 6.419, 16.565], [-8.734, 5.661, 18.005], [0.618, 3.77, 17.983], [-2.049, 7.559, 17.998], [-5.076, 8.256, 17.998], [0.265, 0.665, 17.995], [-2.399, 4.47, 17.989], [-6.239, 6.014, 18.02], [-8.919, 9.804, 18.02], [-3.565, 2.222, 18.011], [-7.576, 7.904, 18.029], [1.78, 6.006, 18.006], [-4.896, 4.118, 18.014], [-6.355, 10.192, 19.434], [-1.011, 2.606, 19.415], [-3.687, 6.405, 19.426], [-7.46, 3.726, 19.434], [-10.132, 7.514, 19.425], [-0.775, 5.625, 19.418], [-8.245, 8.858, 20.394], [1.113, 6.96, 20.372], [-5.574, 5.063, 20.395], [-5.849, 7.708, 20.496], [3.518, 5.816, 20.473], [-3.181, 3.918, 20.477], [-7.965, 6.206, 20.504], [1.388, 4.305, 20.468], [-1.292, 8.107, 20.479], [-4.902, 9.808, 21.552], [0.448, 2.217, 21.523], [-2.242, 6.009, 21.527], [-10.25, 6.01, 21.544], [-0.898, 4.113, 21.517], [-3.573, 7.91, 21.547], [-9.295, 8.101, 22.593], [0.045, 6.203, 22.566], [-6.636, 4.312, 22.622], [-7.174, 9.6, 22.607], [-1.843, 2.024, 22.57], [-4.524, 5.812, 22.613], [-6.9, 6.947, 22.735], [2.457, 5.065, 22.65], [-4.248, 3.161, 22.689], [-8.787, 5.626, 23.687], [0.568, 3.727, 23.615], [-2.121, 7.5, 23.643], [0.333, 0.714, 23.638], [-2.356, 4.492, 23.649], [-5.025, 8.297, 23.677]]}, "structure_relaxed_in_r2scan": {"lattice_angstrom": [[4.012, 5.692, 0.0], [-12.035, 5.692, 0.0], [1.764, -4.478, 41.56]], "species": ["Mo", "Si", "Si", "Si", "Mo", "Si", "Si", "Si", "Mo", "Mo", "Mo", "Mo", "Mo", "Mo", "Mo", "Mo", "Mo", "Mo", "Si", "Si", "Mo", "Mo", "Mo", "Mo", "Mo", "Mo", "Si", "P", "P", "P", "In", "In", "P", "P", "In", "In", "Al", "Al", "P", "P", "P", "Al", "P", "Al", "In", "In", "P", "In", "In", "P", "P", "P", "Al", "P", "Al", "P", "Al", "P", "Al", "P", "In", "In", "In", "In", "P", "P", "P", "P", "Al", "P", "Al", "P", "Al", "P", "Al", "P", "In", "In", "In", "In", "P", "P", "P", "P", "Al", "P", "Al", "P", "Al", "P", "Al", "P", "In", "In", "In", "In", "P", "P", "P", "P", "Al", "P", "Al", "P", "Al", "P", "Al", "P", "P", "P", "P", "In", "P", "In", "In", "In", "P", "Al", "Al", "Al", "P", "Al", "P", "P", "P", "P", "P", "P", "Mo", "Mo", "Mo", "Mo", "Mo", "Mo", "Si", "Si", "Si", "Mo", "Mo", "Mo", "Mo", "Mo", "Mo", "Si", "Si", "Si", "Si", "Si", "Si", "Mo", "Mo", "Mo", "Mo", "Mo", "Mo", "Si", "Si", "Si", "Mo", "Mo", "Mo", "Mo", "Mo", "Mo", "Si", "Si", "Si", "Si", "Si", "Si", "Mo", "Mo", "Mo", "Mo", "Mo", "Mo", "Mo", "Mo", "Mo", "Mo", "Mo", "Mo", "Si", "Si", "Si", "Mo", "Mo", "Mo", "Mo", "Mo", "Mo", "Si", "Si", "Si", "Si", "Si", "Si", "Mo", "Mo", "Mo", "Mo", "Mo", "Mo", "Si", "Si", "Si", "Mo", "Mo", "Mo", "Mo", "Mo", "Mo"], "cartesian_positions_angstrom": [[-2.63, 2.916, -16.511], [-2.832, 7.008, -16.488], [-6.466, 4.452, -16.498], [0.217, 6.358, -16.469], [-3.969, 4.788, -16.505], [-9.558, 5.105, -16.459], [-9.188, 8.251, -16.448], [-0.127, 3.236, -16.429], [-5.329, 6.68, -16.462], [-6.686, 8.564, -16.432], [-1.315, 0.982, -16.447], [-8.027, 10.489, -16.311], [-7.88, 6.246, -15.131], [-1.238, 8.25, -15.09], [-4.102, 8.939, -15.114], [-10.76, 7.042, -14.992], [-1.415, 5.249, -14.945], [1.521, 4.386, -14.885], [-6.029, 7.574, -14.119], [-3.301, 3.824, -14.13], [0.894, 6.876, -14.098], [-0.898, 2.788, -14.066], [-3.639, 6.417, -14.046], [-8.398, 8.734, -13.979], [-5.781, 4.816, -13.944], [-6.137, 10.272, -13.887], [3.362, 5.839, -13.834], [-9.127, 6.593, -13.114], [-0.05, 4.979, -12.764], [-7.764, 4.758, -12.427], [-1.652, 7.776, -12.423], [1.26, 2.743, -12.223], [-7.848, 10.204, -12.1], [-4.106, 4.911, -12.076], [-4.732, 8.14, -11.931], [-2.426, 2.648, -11.768], [-7.997, 5.834, -10.218], [-0.03, 5.564, -10.156], [-10.103, 7.064, -10.112], [-1.937, 6.964, -10.01], [-5.973, 7.11, -9.982], [-7.997, 11.338, -10.004], [1.963, 6.825, -9.86], [-4.015, 5.762, -9.875], [-10.044, 8.521, -8.03], [-2.016, 8.568, -8.033], [-7.998, 4.504, -8.127], [-2.002, 2.828, -7.98], [-5.973, 8.622, -7.973], [-0.013, 4.363, -8.061], [-8.034, 10.074, -7.997], [-3.995, 4.371, -7.981], [-8.024, 5.692, -6.018], [-6.018, 6.986, -6.018], [-4.012, 5.692, -6.018], [-2.006, 6.986, -6.018], [-12.035, 5.692, -6.018], [-10.03, 6.986, -6.018], [0.0, 5.692, -6.018], [-2.006, 1.294, -6.018], [-6.018, 8.538, -4.012], [-6.018, 2.846, -4.012], [2.006, 2.846, -4.012], [-2.006, 2.846, -4.012], [-8.024, 4.398, -4.012], [-4.012, 4.398, -4.012], [-8.024, 10.09, -4.012], [0.0, 4.398, -4.012], [-8.024, 5.692, -2.006], [-6.018, 6.986, -2.006], [-4.012, 5.692, -2.006], [-2.006, 6.986, -2.006], [-12.035, 5.692, -2.006], [-10.03, 6.986, -2.006], [0.0, 5.692, -2.006], [-2.006, 1.294, -2.006], [-6.018, 8.538, 0.0], [-6.018, 2.846, 0.0], [2.006, 2.846, 0.0], [-2.006, 2.846, 0.0], [-8.024, 4.398, 0.0], [-4.012, 4.398, 0.0], [-8.024, 10.09, 0.0], [0.0, 4.398, 0.0], [-8.024, 5.692, 2.006], [-6.018, 6.986, 2.006], [-4.012, 5.692, 2.006], [-2.006, 6.986, 2.006], [-12.035, 5.692, 2.006], [-10.03, 6.986, 2.006], [0.0, 5.692, 2.006], [-2.006, 1.294, 2.006], [-6.018, 8.538, 4.012], [-6.018, 2.846, 4.012], [2.006, 2.846, 4.012], [-2.006, 2.846, 4.012], [-8.024, 4.398, 4.012], [-4.012, 4.398, 4.012], [-8.024, 10.09, 4.012], [0.0, 4.398, 4.012], [-8.024, 5.692, 6.018], [-6.018, 6.986, 6.018], [-4.012, 5.692, 6.018], [-2.006, 6.986, 6.018], [-12.035, 5.692, 6.018], [-10.03, 6.986, 6.018], [0.0, 5.692, 6.018], [-2.006, 1.294, 6.018], [-4.094, 4.286, 7.891], [-8.017, 10.049, 7.956], [-7.961, 4.481, 8.01], [-1.973, 2.962, 7.881], [0.085, 4.385, 8.065], [-5.942, 8.585, 8.058], [-2.068, 8.391, 8.157], [-10.014, 8.415, 8.231], [-2.185, 1.252, 9.712], [-4.076, 5.576, 9.825], [-8.244, 11.316, 9.919], [-7.659, 5.799, 10.01], [-5.738, 7.182, 10.161], [0.029, 5.377, 10.327], [-1.997, 6.605, 10.17], [-9.961, 7.567, 10.937], [-6.728, 9.978, 11.233], [-7.392, 3.765, 11.201], [-1.449, 2.488, 11.331], [-4.715, 4.126, 11.586], [-11.631, 6.472, 12.357], [-8.964, 5.547, 12.3], [-5.077, 8.316, 12.402], [-2.316, 4.539, 12.396], [0.478, 3.632, 12.358], [-2.078, 7.583, 12.416], [2.455, 5.052, 13.029], [-6.982, 6.918, 13.101], [-4.084, 2.99, 13.394], [-9.317, 8.082, 13.442], [-6.628, 4.33, 13.466], [-4.567, 5.82, 13.533], [0.097, 6.129, 13.504], [-7.232, 9.594, 13.558], [-1.818, 1.966, 13.613], [-2.226, 6.027, 14.44], [-3.563, 7.92, 14.476], [-0.896, 4.102, 14.486], [-10.267, 6.008, 14.499], [-4.922, 9.805, 14.515], [0.478, 2.219, 14.516], [1.437, 4.312, 15.48], [-5.897, 7.698, 15.448], [3.492, 5.802, 15.501], [-7.954, 6.203, 15.477], [-3.167, 3.937, 15.549], [-1.282, 8.108, 15.552], [-5.562, 5.058, 15.7], [-8.268, 8.83, 15.707], [1.092, 6.956, 15.729], [-7.489, 3.733, 16.613], [-10.149, 7.5, 16.634], [-0.786, 5.608, 16.588], [-6.34, 10.182, 16.636], [-0.977, 2.599, 16.632], [-3.672, 6.425, 16.597], [-8.72, 5.68, 18.025], [0.645, 3.788, 18.01], [-2.034, 7.571, 18.017], [-5.096, 8.236, 18.014], [0.252, 0.64, 18.026], [-2.422, 4.461, 18.018], [-6.237, 6.011, 18.028], [-8.912, 9.799, 18.039], [-3.557, 2.222, 18.053], [-7.575, 7.903, 18.043], [1.784, 6.007, 18.034], [-4.907, 4.114, 18.048], [-6.333, 10.194, 19.447], [-0.99, 2.615, 19.428], [-3.671, 6.41, 19.44], [-7.482, 3.718, 19.44], [-10.152, 7.505, 19.444], [-0.792, 5.619, 19.427], [-8.244, 8.856, 20.395], [1.12, 6.95, 20.385], [-5.578, 5.064, 20.402], [-5.863, 7.72, 20.534], [3.51, 5.83, 20.515], [-3.189, 3.923, 20.519], [-7.954, 6.192, 20.549], [1.401, 4.29, 20.506], [-1.275, 8.098, 20.531], [-4.903, 9.802, 21.594], [0.451, 2.212, 21.577], [-2.239, 6.002, 21.56], [-10.246, 6.006, 21.578], [-0.888, 4.113, 21.545], [-3.575, 7.902, 21.563], [-9.28, 8.09, 22.592], [0.064, 6.2, 22.577], [-6.619, 4.286, 22.616], [-7.195, 9.614, 22.604], [-1.854, 2.036, 22.573], [-4.536, 5.816, 22.627], [-6.9, 6.933, 22.767], [2.455, 5.068, 22.694], [-4.244, 3.161, 22.745], [-8.798, 5.624, 23.746], [0.567, 3.724, 23.682], [-2.14, 7.498, 23.67], [0.348, 0.701, 23.718], [-2.335, 4.487, 23.682], [-5.035, 8.291, 23.712]]}}], "notes_on_the_results": {"notes": ["in cell 1 the two interfaces together are rich in the semiconductor's anions, as the search could choose among a face's endings and add atoms; a real contact with fewer to draw on could have another barrier", "the search could add or remove atoms at the chemical potentials given, as if from a reservoir, and the interface energy includes what that gained; had the two crystals been their only source, with pure elements left over or the alloy's proportions shifted, the same cells would give 1.83 J/m², or less if those elements reacted in turn"]}, "run_times": ["structure search with the learned potential PET-MAD (212 atoms): 1,105 s on 16 vCPUs (AMD EPYC).", "r²SCAN relaxation in our DFT code (212 atoms): 354 s on 16 vCPUs (Intel Xeon).", "r²SCAN single point in our DFT code (212 atoms): 2,157 s on 16 vCPUs (AMD EPYC)."]}